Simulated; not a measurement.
{"formula": "TiRhPdIn", "space_group": "F-43m", "property": "optical response and colour of a metal", "method": {"name": "r²SCAN", "program": "dft", "known_error": "In our tests on 21 metals, its reflectance near 633 nm missed the measured one by 4 percentage points in the median, but by 19 to 28 in copper, TiN and AuAl₂, and in an earlier test by 38 in VN."}, "notes": ["The spectrum is that of independent particles, without local fields or spin–orbit coupling. The free electrons' damping isn't calculated, but taken as 0.1 eV. The transitions between bands are smeared by 0.1 eV, and their lifetimes, which would smooth peaks and dips, are left out.", "A reflectance is a flat surface's at normal incidence, and the colour is that of its mirror reflection in daylight. They and ε are means over polarisations. The film is free-standing and has that mean ε, and the sunlight is AM1.5G. The sphere is far smaller than the wavelength, and a value for a range is a mean over photon energy. The dip is the lowest clear local minimum from 390 to 750 nm, and its place is only rough.", "The lowest plasmon is taken as the first energy at which ε₁ rises through zero with an ε₂ under 2, or under 5 if that zero is sharp. The strongest peak of energy loss can lie far higher. Over 8 eV ε₁ often grazes zero, so the plasmon can be many eV wide, and another zero could have counted. Its energy hasn't been tested against measurement."], "values": {"unscreened_plasma_energy_of_free_electrons_eV": 3.71, "lowest_plasmon_eV": 12.81, "interband_onset_eV": null, "reflectance_percent": {"450 nm": 51, "550 nm": 43, "633 nm": 44, "650 nm": 45}, "permittivity_at_633_nm": {"ε1": 6.2, "ε2": 15}, "dip_in_reflectance": {"wavelength_nm": 520, "reflectance_percent": 42}, "interband_ε2": {"0.5 eV": 60, "0.75 eV": 46, "1 eV": 23, "1.25 eV": 24, "1.5 eV": 19, "2 eV": 16, "3 eV": 19, "5 eV": 6.8}, "colour_CIELAB": {"L*": 73, "a*": 6, "b*": -6, "C*": 8}, "sunlight_absorbed_by_an_opaque_piece_percent": 46, "daylight_through_a_10_nm_film_percent": 29, "absorption_of_a_small_sphere_in_water_um2_per_um3": {"400 to 700 nm": 11, "700 to 1350 nm": 6.6}, "mean_interband_ε2_from_800_to_2500_nm": 32}, "structure": {"cell": {"a": 6.347}, "sites": [["Ti", "4a", 0, 0, 0], ["Rh", "4c", 0.25, 0.25, 0.25], ["Pd", "4d", 0.75, 0.75, 0.75], ["In", "4b", 0.5, 0.5, 0.5]], "relaxed_in": "r²SCAN", "starting_structure": "a calculated one from the Alexandria database"}, "ground_state": {"method": "r²SCAN", "program": "dft", "energy_above_hull_meV_per_atom": 49, "magnetic_order": "none"}, "notes_on_the_results": {"notes": ["The mean ε₁ first rises through zero at 1.15 eV, but with an ε₂ of 24 that is too damped to count as a plasmon. The lowest zero that is sharp, or has little loss, is the plasmon at 12.81 eV.", "Up to 8 eV, the mean ε₂ of the transitions between bands has a local peak of 25 at 3.4 eV. It is already over 1 at 0.3 eV, the lowest energy that is looked at, so no onset is given. A clear window, in which it stays under 1 just above the plasmon, is looked for only where the plasmon lies under 5 eV.", "Between 0.5 and 5 eV, a small sphere of it in water absorbs with its most prominent peak at 2.24 eV, where its cross-section for each volume is 12 μm² per μm³ and ε is 5.0 + 14i. By 5 eV that cross-section has risen further, to 79. The sphere's plasmon needs ε₁ near −3.5 and a small ε₂."]}, "run_times": {"this_property": ["r²SCAN single point with independent-particle optics (4 atoms, 1,024 k-points, 66 bands, k·p interpolation between the k-points): 35 s on 4 vCPUs (Intel Xeon)."]}}